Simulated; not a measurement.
{"formula": "BaMgCoF6", "space_group": "C2/c", "property": "phonon spectrum", "method": {"name": "harmonic phonons by finite displacements in r²SCAN+U", "program": "Our DFT code for the forces and phonopy 4.13 for the dynamical matrices, with our own scripts for the force constants, their interpolation and the sums", "known_error": "In our tests of r²SCAN, 11 of 136 crystals with a measured structure had an imaginary mode, and in 7 crystals whose lowest mode was at 20i to 73i cm⁻¹, VASP's lay within 9 cm⁻¹ of it. Those tests had phonopy's usual interpolation, and not this one, which hasn't been tested against measurement. It's least sure for the softest sound waves, which it can make too stiff or too soft, above all in layers, chains or molecules."}, "notes": ["The force constants are from frozen waves at 6 distinct wavevectors, on a superlattice that is at least 10 Å across.", "The LO–TO splitting is from Born charges and ε∞ found by perturbation theory in our DFT code with PBEsol+U, on the crystal as relaxed in PBEsol+U, with a U of 3.32 eV on Co, so the longitudinal modes and the highest frequency are less sure than the rest.", "The zone's boundary is listed only where a wave doubles the cell.", "A negative frequency is an imaginary one.", "Wavevectors q are in the reciprocal axes of the conventional cell. After ≡ comes the shortest equivalent one.", "The remaining notes are on the crystal's structure and ground state.", "The crystal's structure is within 0.1 Å of space group P-31c.", "In our tests on five chlorides and bromides, the gap in r²SCAN with a U was up to 1.5 eV too narrow. We have tested no fluoride, whose gap may be several eV too narrow.", "r²SCAN+U can choose the wrong magnetic order, or give one to a crystal that really has none.", "With a U, an order of the d orbitals can distort a crystal far more than it really does."], "caution": "Some of these results are doubtful; see the notes after them.", "structure": {"cell": {"a": 5.33, "b": 9.277, "c": 11.127, "beta": 90.07}, "sites": [["Ba", "4a", 0, 0, 0], ["Mg", "4e", 0, 0.3344, 0.25], ["Co", "4e", 0, 0.667, 0.25], ["F", "8f", 0.1167, 0.4964, 0.3524], ["F", "8f", 0.1815, 0.1906, 0.3508], ["F", "8f", 0.1936, 0.1864, 0.8503]], "relaxed_in": "r²SCAN+U (U = 2.3 eV on Co)", "starting_structure": "a calculated one from the Alexandria database"}, "values": {"has_imaginary_modes": true, "most_imaginary_frequency_cm-1": -21, "most_imaginary_at": "q = (1/2, 1/2, 0)", "highest_frequency_cm-1": 526, "optical_frequencies_at_gamma_cm-1": [72, 73, 74, 77, 78, 92, 99, 100, 101, 115, 120, 128, 133, 164, 171, 176, 180, 190, 193, 197, 200, 230, 230, 271, 276, 277, 279, 281, 284, 294, 299, 314, 315, 319, 320, 369, 373, 375, 378, 379, 386, 404, 407, 429, 435, 437, 441, 443, 446, 449, 524], "frequencies_at_zone_boundary_cm-1": {"q = (1/2, 1/2, 0)": [-21, 34, 40, 63, 65, 76, 84, 89, 93, 98, 118, 120, 124, 128, 138, 154, 155, 164, 166, 171, 188, 190, 203, 208, 230, 230, 250, 251, 281, 282, 285, 292, 301, 305, 321, 335, 344, 352, 361, 364, 382, 389, 391, 398, 419, 420, 423, 425, 430, 443, 444, 455, 477, 499], "q = (1, 0, 0) ≡ (0, 1, 0)": [-18, 30, 40, 63, 72, 76, 85, 89, 92, 98, 118, 125, 126, 127, 137, 143, 148, 168, 168, 175, 191, 194, 200, 206, 225, 225, 253, 255, 280, 282, 289, 295, 303, 304, 324, 328, 344, 345, 355, 358, 381, 391, 393, 402, 420, 423, 423, 425, 430, 441, 443, 455, 479, 502], "q = (1/2, 1/2, 1/2)": [26, 27, 57, 58, 61, 61, 85, 87, 94, 96, 122, 124, 125, 126, 147, 149, 156, 161, 166, 166, 189, 189, 206, 207, 229, 232, 251, 251, 282, 282, 289, 290, 303, 304, 327, 331, 343, 348, 362, 362, 381, 384, 399, 400, 417, 417, 423, 424, 438, 439, 449, 450, 488, 489], "q = (1, 0, 1/2) ≡ (0, 1, 1/2)": [27, 27, 58, 58, 63, 63, 85, 85, 96, 96, 122, 122, 129, 129, 140, 140, 157, 157, 170, 170, 192, 192, 205, 205, 226, 226, 254, 254, 281, 281, 293, 293, 304, 304, 329, 329, 339, 339, 357, 357, 383, 383, 402, 402, 419, 419, 425, 425, 438, 438, 448, 448, 491, 491], "q = (0, 0, 1/2)": [41, 41, 41, 41, 63, 63, 94, 94, 96, 96, 107, 107, 116, 116, 127, 127, 172, 172, 176, 176, 194, 194, 196, 196, 239, 239, 273, 273, 279, 279, 282, 282, 297, 297, 316, 316, 317, 317, 371, 371, 377, 377, 387, 387, 405, 405, 438, 438, 440, 440, 447, 447, 525, 525]}, "dispersion_cm-1": {"(ζ, 0, 0)": {"ζ = 0": [0, 0, 0, 72, 73, 75, 77, 78, 91, 100, 101, 115, 120, 124, 128, 133, 164, 171, 177, 180, 193, 197, 197, 200, 230, 230, 276, 276, 277, 281, 284, 289, 294, 299, 315, 316, 319, 320, 373, 375, 378, 379, 386, 404, 407, 414, 429, 437, 441, 443, 446, 449, 505, 524], "ζ = 1/2*": [40, 45, 53, 62, 67, 73, 82, 88, 88, 95, 115, 120, 123, 124, 141, 141, 154, 159, 167, 170, 196, 199, 203, 204, 233, 237, 258, 260, 269, 273, 282, 285, 309, 311, 322, 322, 347, 353, 366, 368, 377, 388, 393, 396, 413, 419, 424, 431, 432, 433, 458, 463, 472, 491], "ζ = 1": [-18, 30, 40, 63, 72, 76, 85, 89, 92, 98, 118, 125, 126, 127, 137, 143, 148, 168, 168, 175, 191, 194, 200, 206, 225, 225, 253, 255, 280, 282, 289, 295, 303, 304, 324, 328, 344, 345, 355, 358, 381, 391, 393, 402, 420, 423, 423, 425, 430, 441, 443, 455, 479, 502]}, "(0, ζ, 0)": {"ζ = 0": [0, 0, 0, 72, 73, 74, 77, 78, 91, 99, 100, 115, 120, 128, 130, 133, 164, 171, 176, 180, 190, 197, 197, 200, 230, 230, 271, 276, 277, 279, 281, 284, 299, 301, 314, 317, 319, 320, 369, 373, 378, 379, 386, 404, 406, 417, 429, 435, 441, 443, 446, 449, 511, 524], "ζ = 1/2*": [19, 45, 55, 67, 71, 75, 78, 81, 86, 94, 115, 120, 123, 125, 130, 139, 152, 153, 158, 173, 199, 203, 207, 212, 230, 231, 269, 273, 278, 281, 282, 286, 294, 300, 315, 318, 323, 332, 368, 373, 377, 385, 387, 409, 417, 418, 423, 433, 440, 441, 444, 467, 484, 508], "ζ = 1": [-18, 30, 40, 63, 72, 76, 85, 89, 92, 98, 118, 125, 126, 127, 137, 143, 148, 168, 168, 175, 191, 194, 200, 206, 225, 225, 253, 255, 280, 282, 289, 295, 303, 304, 324, 328, 344, 345, 355, 358, 381, 391, 393, 402, 420, 423, 423, 425, 430, 441, 443, 455, 479, 502]}, "(0, 0, ζ)": {"ζ = 0": [0, 0, 0, 72, 73, 77, 78, 91, 98, 100, 101, 105, 115, 120, 128, 133, 164, 171, 177, 180, 191, 193, 197, 200, 230, 248, 271, 276, 277, 279, 281, 284, 294, 299, 314, 315, 319, 320, 369, 373, 375, 379, 386, 387, 404, 407, 435, 437, 441, 443, 446, 449, 522, 524], "ζ = 1/4*": [21, 21, 33, 59, 60, 84, 86, 88, 98, 100, 102, 108, 113, 122, 125, 131, 166, 172, 176, 179, 192, 194, 196, 199, 233, 245, 272, 275, 278, 279, 281, 283, 295, 299, 314, 315, 318, 319, 370, 372, 376, 379, 386, 387, 405, 406, 436, 438, 440, 442, 446, 448, 523, 525], "ζ = 1/2": [41, 41, 41, 41, 63, 63, 94, 94, 96, 96, 107, 107, 116, 116, 127, 127, 172, 172, 176, 176, 194, 194, 196, 196, 239, 239, 273, 273, 279, 279, 282, 282, 297, 297, 316, 316, 317, 317, 371, 371, 377, 377, 387, 387, 405, 405, 438, 438, 440, 440, 447, 447, 525, 525]}}, "density_of_states": {"bin_width_cm-1": 40, "percent_of_modes": [2, 9, 10, 11, 7, 8, 7, 10, 6, 10, 11, 6, 3, 0], "percent_imaginary": "<0.1"}, "mean_frequency_cm-1": null, "zero_point_energy_meV_per_atom": null, "vibrational_entropy_J_per_K_mol_atoms": null, "isochoric_heat_capacity_J_per_K_mol_atoms": null}, "ground_state": {"method": "r²SCAN+U", "program": "our DFT code", "energy_above_hull_meV_per_atom": 30, "magnetic_order": "ferromagnetic", "kind_of_order_is_decided_in_this_method": false}, "notes_on_the_results": {"notes": ["For the interpolation, each force constant, apart from the dipoles' part, which is summed by Ewald's method, is shared among its pair's periodic images, with weights that fall as the seventh power of their distance, and the shares are then adjusted to meet Born and Huang's conditions of rotational invariance and zero stress. That leaves the modes at the superlattice's own wavevectors as they were calculated.", "There are imaginary modes at 2 of the 6 wavevectors that were calculated. The lowest calculated mode is 21i cm⁻¹ at q = (1/2, 1/2, 0). It has 43% of its kinetic energy on F, 42% on Ba and 10% on Co. F moves furthest. So the crystal would probably distort at 0 K, unless zero-point motion prevents it. Heat can make such a structure stable, which harmonic phonons can't show.", "The optical frequencies at Γ are without the shift of the longitudinal modes, which takes none above the highest.", "The sums over the modes don't count as values, since they need every mode to be real. With every imaginary mode taken as a real one of the same size, the sums over the zone give a mean frequency of 253 cm⁻¹, a zero-point energy of 47.1 meV per atom, and at 298 K an entropy of 26.8 and a heat capacity of 21.5 J/(K·mol of atoms). The lowest gap in the spectrum runs from 180 to 188 cm⁻¹.", "The forces are those of its calculated ferromagnetic order at 0 K.", "Its d or f orbitals are ordered, and how its modes split depends on which of their states the search found.", "The dispersion's lines are in the reciprocal axes of the conventional cell, and run from Γ up to the wave that doubles the primitive cell. A point with * is interpolated, which is least sure for the lowest branches, and can make a real mode imaginary, or an imaginary one real. At ζ = 0 the longitudinal modes have their shift for that direction.", "The remaining notes are on the crystal's structure and ground state.", "The crystal's relaxation began in space group P-31c with 18 atoms in the primitive cell, and didn't keep that symmetry.", "The magnetic order is undecided, since the lowest states are too close to rank with confidence."]}, "run_times": {"this_property": ["Our DFT code, r²SCAN+U single point, 134 runs (spin-polarised): from 16 s (18 atoms, 64 k-points) to 82 s (36 atoms, 32 k-points) on 16 vCPUs (AMD EPYC), summing to 2.0 h.", "Our DFT code, PBEsol+U single point, 4 runs (18 atoms, spin-polarised): from 13 s (24 k-points, light settings) to 17 s (30 k-points) on 4 vCPUs (AMD EPYC), summing to 60 s.", "Our DFT code, PBEsol+U search for the lowest filling of the orbitals, 2 runs (18 atoms, 12 k-points, spin-polarised, light settings): 12 s to 2.0 min each on 4 vCPUs (AMD EPYC).", "Our DFT code, PBEsol+U relaxation, 2 runs (18 atoms, spin-polarised): 14 s (30 k-points, 6 steps) and 19 s (147 k-points, 2 steps) on 16 vCPUs (AMD EPYC).", "Our DFT code, PBEsol+U single point with band energies, 2 runs (18 atoms, 147 k-points, spin-polarised): 24 s (bands at 42 k-points) and 33 s (bands at 99 k-points) on 16 vCPUs (AMD EPYC).", "Our DFT code, PBEsol+U DFPT permittivity and Born charges with their ground state (18 atoms, 30 k-points, spin-polarised): 3.1 min on 16 vCPUs (AMD EPYC).", "phonopy, phonon spectrum and thermal properties from given force constants (18 atoms): 8 s on 4 vCPUs (AMD EPYC).", "phonopy, phonon spectrum and thermal properties from given force constants (18 atoms): 77 s on 1 vCPU (Intel Xeon).", "phonopy, phonon density of states from given force constants (18 atoms): 30 s on 1 vCPU (Intel Xeon).", "phonopy, phonon dispersion from given force constants (18 atoms): 1 s on 1 vCPU (Intel Xeon).", "Together these used 34 vCPU-hours."]}}